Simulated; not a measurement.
{"formula": "Mg4Te3Se", "space_group": "P-4m2", "property": "Pockels effect", "method": {"name": "r²SCAN perturbation theory for χ⁽²⁾, the Raman tensors and the Born charges, and r²SCAN+rVV10 finite displacements for the vibrations at Γ, in a clamped cell at 0 K and at low optical frequency", "program": "The DFT code, with our own scripts for combining those by Veithen, Gonze and Ghosez's formula", "known_error": "In our tests on ten bulk crystals with gaps over 1.5 eV in r²SCAN, a main entry was typically 16% from the measured one and 0.6 to 1.3 times it, but three or four times off against films of AlN and GaN, and other entries were rougher."}, "notes": ["r is in Voigt's notation, with x, y and z along a, b and c. Symmetry gives the entries that aren't listed, and all change sign in the inverted crystal.", "Each largest value is over all polarisations of the light and directions of the field. The field's sense, which isn't given, is the one that makes r positive, and its parts' signs follow that.", "A field E changes the refractive index n by −n³rE/2.", "The values leave out spin–orbit coupling.", "The remaining notes are on the crystal's structure and ground state.", "The gap in r²SCAN+rVV10 is typically 20 to 30% too narrow, by our tests.", "With spin–orbit coupling a gap in r²SCAN+rVV10 is usually too narrow, so it needn't be nearer the real one than the gap without."], "structure": {"cell": {"a": 4.476, "c": 12.533}, "sites": [["Mg", "2g", 0, 0.5, 0.1314], ["Mg", "2g", 0, 0.5, 0.6074], ["Te", "1a", 0, 0, 0], ["Te", "2f", 0.5, 0.5, 0.2623], ["Se", "1d", 0, 0, 0.5]], "relaxed_in": "r²SCAN+rVV10", "starting_structure": "a calculated one from the Materials Project"}, "values": {"largest_r_pm_per_V": 1.04, "largest_n3r_pm_per_V": 11.1, "largest_n3r_over_the_permittivity_along_the_field_pm_per_V": 1.54, "of_the_largest_r": {"light_polarised": "at θ = 56° from z and φ = 0° from x", "field": "at θ = 52° from z and φ = 0° from x", "electrons_part_pm_per_V": 1.6, "ions_part_pm_per_V": -0.56, "clamped_permittivity_along_the_field": 7.15, "vibrations_that_give_most": [{"frequency_cm-1": 254, "part_pm_per_V": -0.26, "kinetic_energy": "77% on Mg and 18% on Se"}, {"frequency_cm-1": 248, "part_pm_per_V": -0.2, "kinetic_energy": "82% on Mg and 12% on Te"}, {"frequency_cm-1": 242, "part_pm_per_V": -0.08, "kinetic_energy": "83% on Mg and 16% on Te"}]}, "r_pm_per_V": {"r13": -0.93, "r51": -0.88}, "electrons_parts_pm_per_V": {"r13": -1.39, "r51": -1.39}, "ions_parts_pm_per_V": {"r13": 0.46, "r51": 0.5}, "refractive_indices_for_light_polarised": {"across c": 2.197, "along c": 2.202}}, "ground_state": {"method": "r²SCAN+rVV10", "program": "dft", "energy_above_hull_meV_per_atom": 19, "magnetic_order": "none"}, "notes_on_the_results": {"notes": ["The electrons' response keeps r²SCAN's own gap, which is about 2.8 eV on its k-mesh, though a mesh can miss the band edges. The cell is clamped, as above its acoustic resonances, so the part that a piezoelectric strain adds is left out.", "The product n³r is largest for about the same light and field as r.", "The ratio of n³r to the clamped permittivity along the field is largest for about the same light and field as r."]}, "run_times": {"this_property": ["r²SCAN DFPT Raman tensors and χ⁽²⁾ with their ground state (8 atoms, 50 k-points, 324-point k-mesh for the density and further k-points of its own for the field's response): 2.3 min on 16 vCPUs (AMD EPYC).", "r²SCAN+rVV10 finite-difference Γ-point phonons with their ground state (8 atoms, 72 k-points): 41 s on 16 vCPUs (AMD EPYC).", "r²SCAN DFPT permittivity and Born charges with their ground state (8 atoms, 72 k-points, further k-points of its own for the field's response): 16 s on 16 vCPUs (AMD EPYC).", "Together these used 52 vCPU-minutes."]}}